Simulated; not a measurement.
{"formula": "ScCu8Au3", "space_group": "P3m1", "property": "orbital make-up of the electronic states", "method": {"name": "r²SCAN, with Löwdin's projections of the states", "program": "our DFT code", "known_error": "In our tests on 61 crystals, our DFT code and VASP agreed within 0.05 eV on a centre and 1 point on a share nine times in ten, but another choice of orbitals often changes a share by 10 to 60% of itself, and typically moves a centre by 0.1 eV, or by 0.3 for an early metal's d and 0.7 for a metal's p."}, "notes": ["Our DFT code projects the states on free atoms' orbitals, made orthogonal by Löwdin's method, and our own script averages over energy, so counts and shares are approximate.", "A shell's centre is the mean energy of the middle 80% of its filled states, over all its element's atoms, and its marks are the means around their 10% and 90% points. Its count includes its share of the bonds, so a formally empty shell has one too.", "Energies are from the Fermi level, and states are counted down to −12 eV, or −17 for Sc 3d. A shell may have gaps between its marks, so its centre is a mean and needn't be a level. Weight in a distant band can pull a mark far out, and the centre too.", "Densities of states are of both spins, and are converged to about 5%, except beside narrow peaks and in dips. Those at the Fermi level are averaged over about 0.1 eV, so beside a steep edge they take in its tail.", "The d shell of Sc is wide enough to take in part of the neighbours' states, so its weight in the filled states and at the Fermi level can be too high.", "These states are calculated without spin–orbit coupling, which would split Au 5d."], "caution": "Some of these results are doubtful; see the notes after them.", "structure": {"cell": {"a": 4.885, "c": 7.898}, "sites": [["Sc", "1a", 0, 0, 0], ["Cu", "1b", "1/3", "2/3", 0.0621], ["Cu", "1b", "1/3", "2/3", 0.5635], ["Cu", "3d", 0.1646, 0.8354, 0.3141], ["Cu", "3d", 0.5024, 0.4976, 0.8089], ["Au", "1a", 0, 0, 0.6304], ["Au", "1c", "2/3", "1/3", 0.118], ["Au", "1c", "2/3", "1/3", 0.4967]], "relaxed_in": "r²SCAN", "starting_structure": "a calculated one from the Alexandria database"}, "values": {"filled_shells": {"Sc 3d": {"electrons_per_atom": 2.0, "centre_eV": -2.73, "lower_mark_eV": -6.0, "upper_mark_eV": -0.3}, "Cu 3d": {"electrons_per_atom": 9.8, "centre_eV": -3.02, "lower_mark_eV": -4.7, "upper_mark_eV": -1.9}, "Au 5d": {"electrons_per_atom": 9.7, "centre_eV": -4.8, "lower_mark_eV": -6.2, "upper_mark_eV": -2.5}}, "states_at_the_fermi_level_per_eV_per_atom": 0.34, "mean_states_per_eV_per_atom_in_ranges_from_the_fermi_level": {"−1.5 to 0 eV": 0.36, "−0.3 to 0 eV": 0.34, "0 to 0.3 eV": 0.34, "0 to 1.5 eV": 0.33}, "shares_at_the_fermi_level_percent": {"Sc 3d": 23, "Cu 3d": 20, "Au 5d": 5, "the rest": 52}, "states_at_the_fermi_level_per_eV_per_atom_of_its_element": {"Sc 3d": 0.93, "Cu 3d": 0.099, "Au 5d": 0.067}}, "ground_state": {"method": "r²SCAN", "program": "our DFT code", "energy_above_hull_meV_per_atom": 80, "magnetic_order": "none"}, "notes_on_the_results": {"notes": ["Within 1.5 eV of the Fermi level the density of states, per eV and atom and averaged over about 0.1 eV, is highest (0.47) at +0.75 eV. Within 1.5 eV of the Fermi level it is lowest (0.19) at +1.25 eV.", "The rest of the states lies in shells that aren't named, such as most elements' outer s, or in no orbital, as between the atoms. At the Fermi level it is so large that the named shells are a poor description. Most metals' empty p shells aren't projected on, so their neighbours' counts and shares take in part of that weight."]}, "run_times": {"this_property": ["Our DFT code, r²SCAN single point with density of states (12 atoms, 405 k-points, 2,304-point k-mesh for the density of states): 1.8 min on 16 vCPUs (Intel Xeon)."]}}